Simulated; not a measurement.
{"material": "amorphous SiO₂/largely crystalline HfO₂ with an oxide layer of Sn", "family": "dipole layers between amorphous silica and largely crystalline hafnia", "design": {"dopant": "Sn", "codopant": null, "share": 50}, "added_cations_1e14_per_cm2": {"Sn": 7.26}, "method": "Learned potentials made this structure. NEP89 quenched the two films, and PET-MAD relaxed them, and then, with every mass set to 25 u, melted the middle of the stack at 5000 K, held it at 3200 K for 4.5 ps, cooled it to 1400 K in 9 ps and then to 100 K, and relaxed it. r²SCAN at 500 eV (PAW, Γ point, dipole correction) then relaxed it for up to 12 steps, towards 0.12 eV/Å. Atoms tagged 0 stayed where the potentials put them, and those tagged 2 moved as one body. The undoped stacks' and crystalline oxides' values were calculated beforehand in the DFT code, with the same PAW files. A threshold shift is the vacuum step of a blank, which is the same stack with a layer of HfO₂, less this stack's.", "check_against_measurements": "This method missed its check: for six elements, differences between mean shifts were 0.32 V off, where 0.25 was allowed and predicting no change gives 0.44. That supports a large change's direction, and not its size. The other quantities are unchecked. No measured shift was compared for Sn.", "limits": "There is no silicon channel, gate metal or fixed charge, and the layer was put at the interface by hand. The potentials have no explicit long-range electrostatics. PET-MAD's energies favour large dipoles more than r²SCAN's do, so it probably exaggerates differences between layers. The slab's free faces can set its gap. The melt's height is fixed by an assumed volume for each oxide, which the added thickness mostly repeats.", "note": "This is one small glass. Its step scatters from glass to glass by 0.6 to 1.2 V, depending on the layer, so only the mean of many is a prediction. A state's shares are as the DFT code divides it among the atoms, and another division would give other shares.", "zero_of_the_shifts": "The blank only adds HfO₂ to HfO₂, which should shift nothing, yet its vacuum step lies 0.26 ± 0.05 V from that of the stack with no layer, for an unknown cause. So the zero of these shifts is unsure by about that much, and those from the blank were mostly more negative than the measured ones. This layer's mean shift is negative from the blank and positive from the stack with no layer, so the calculation doesn't show which way it moves a threshold.", "threshold_shift_of_all_cells_V": {"mean": -0.005, "standard_error": 0.066, "cells": 121, "mean_from_the_stack_with_no_layer": 0.246}, "r2SCAN": {"vacuum_step_hafnia_less_silica_eV": -1.169, "slab_gap_eV": 2.912, "highest_filled_state_shares": {"Si": 0.0, "O": 0.96, "Hf": 0.04, "Sn": 0.0}, "lowest_empty_state_shares": {"Si": 0.02, "O": 0.6, "Hf": 0.07, "Sn": 0.31}, "threshold_shift_V": -0.458, "largest_force_left_eV_per_angstrom": 0.051, "dopants": {"Sn": {"effective_coordination_number": 5.34, "oxygen_bond_angstrom": 2.043, "share_of_its_oxygens_on_Si": 0.27, "share_of_its_oxygens_on_Hf": 0.73}}, "Si_O_Si_bridges": 42, "oxygens_on_one_Si": 12, "O_O_bonds": 0}, "structure_from_the_learned_potentials": {"cell_angstrom": [10.5, 10.5, 29.0], "elements": "Si Si O O Si O O Si O Si Si Si O O O O Si Si O O O O Si O O O O O Si O Si O O O O O Si O Si O Si O O O O O O O O O Si O Si Si Si Si O Si O O O O O Si Si O O O O O O Si O O O O O O Hf O O O O O Hf O O Hf O Hf O O Hf O O O Hf Hf O Hf Hf O O Hf O O O O Hf Hf O Hf Hf Hf O O O O Hf O O O O O O O Hf O Hf Hf O O Hf O O O O Hf Hf Hf O Hf O O O Sn O O O O O O O O O Sn Sn O Sn Sn O O O Sn Sn Sn O O", "tags": "100111101110010111010010101001011010100111000111111010001110000100111010112212212112222221111121121222211212222121211112221111112122212121211122111111111111111111111111", "positions_angstrom": [[6.05, 6.406, 15.036], [10.06, 7.42, 6.125], [2.42, 7.739, 7.264], [3.064, 6.153, 11.415], [8.303, 1.562, 11.058], [0.692, 3.537, 9.251], [6.6, 4.164, 10.446], [6.4, 3.985, 6.672], [4.986, 9.997, 10.052], [2.586, 0.725, 12.016], [5.109, 3.642, 10.767], [7.18, 6.887, 5.819], [9.618, 8.591, 7.177], [2.352, 2.049, 12.907], [2.889, 2.609, 8.188], [0.536, 9.463, 9.514], [10.433, 4.194, 10.494], [7.832, 3.974, 9.427], [6.654, 5.325, 5.729], [10.415, 3.12, 11.688], [2.307, 5.9, 5.468], [6.117, 7.909, 5.088], [6.321, 7.393, 12.325], [0.992, 3.598, 6.662], [5.537, 6.826, 11.01], [8.722, 7.001, 5.259], [0.583, 5.547, 11.171], [6.251, 1.048, 8.235], [8.091, 9.01, 7.542], [4.995, 6.598, 16.306], [3.432, 8.661, 8.114], [2.212, 0.827, 10.428], [9.73, 8.48, 11.568], [0.709, 1.144, 8.109], [4.742, 3.677, 12.33], [4.889, 4.062, 7.241], [1.765, 5.867, 12.234], [2.571, 5.163, 7.942], [4.986, 8.916, 5.713], [3.836, 8.543, 11.86], [1.566, 0.139, 9.086], [6.919, 0.769, 10.839], [0.806, 8.001, 5.221], [0.138, 6.085, 6.886], [6.625, 2.439, 6.09], [6.342, 9.039, 12.216], [4.131, 4.477, 9.786], [6.136, 4.842, 14.665], [8.412, 2.469, 9.693], [9.058, 4.89, 9.942], [4.0, 7.293, 10.856], [2.778, 10.134, 8.106], [9.583, 9.472, 10.258], [1.266, 2.675, 7.996], [3.678, 4.028, 8.308], [6.469, 0.862, 6.611], [5.503, 7.132, 13.712], [4.95, 9.701, 11.677], [4.888, 2.159, 10.145], [7.447, 4.266, 7.871], [7.717, 10.283, 6.554], [4.834, 8.659, 7.32], [3.55, 8.438, 5.027], [5.759, 0.882, 9.74], [1.484, 5.181, 6.716], [7.299, 7.582, 7.304], [9.468, 0.432, 10.992], [8.332, 9.297, 9.175], [8.096, 2.265, 12.498], [5.354, 0.035, 5.686], [3.566, 7.773, 9.423], [2.321, 7.546, 5.649], [3.2, 4.204, 15.592], [7.412, 4.154, 20.203], [3.613, 4.364, 23.922], [6.058, 7.859, 23.97], [8.581, 9.583, 18.517], [6.378, 6.107, 22.158], [7.495, 0.859, 22.438], [2.33, 6.671, 15.794], [3.657, 6.104, 21.962], [2.824, 3.378, 18.133], [10.142, 7.604, 20.026], [8.912, 9.606, 21.961], [7.495, 4.358, 22.444], [8.866, 7.859, 23.919], [3.612, 0.86, 23.913], [2.246, 7.856, 22.44], [6.053, 0.854, 23.963], [3.697, 3.114, 13.895], [4.797, 0.928, 18.22], [2.2, 4.709, 13.307], [6.672, 0.198, 18.558], [0.557, 3.116, 15.042], [8.86, 0.861, 23.914], [7.413, 0.819, 20.345], [8.298, 8.033, 17.006], [10.16, 6.106, 23.547], [2.021, 6.401, 18.235], [2.246, 4.358, 22.444], [4.911, 9.604, 23.541], [6.377, 2.609, 22.156], [1.132, 9.607, 22.16], [6.596, 5.09, 18.681], [10.236, 1.183, 19.986], [6.057, 4.354, 23.973], [1.678, 4.365, 20.328], [8.905, 2.612, 21.962], [4.909, 6.105, 23.549], [2.243, 0.859, 22.442], [3.656, 2.615, 21.963], [1.117, 6.331, 19.959], [7.498, 7.856, 22.443], [3.445, 5.358, 17.256], [1.127, 6.106, 22.153], [2.982, 1.528, 15.516], [8.558, 2.808, 15.319], [7.206, 6.997, 18.387], [1.35, 2.549, 19.438], [8.864, 4.364, 23.919], [3.659, 9.604, 21.957], [1.126, 2.607, 22.152], [2.427, 0.915, 20.203], [5.37, 3.908, 17.427], [1.239, 9.531, 18.634], [0.263, 5.062, 16.727], [1.095, 1.156, 15.655], [3.438, 8.737, 17.707], [10.159, 9.606, 23.549], [9.755, 3.478, 16.958], [0.808, 7.854, 23.969], [0.802, 0.859, 23.971], [4.908, 2.607, 23.548], [6.534, 9.26, 17.032], [0.807, 4.355, 23.97], [0.594, 1.882, 17.424], [3.616, 7.858, 23.912], [10.066, 9.592, 19.8], [10.157, 2.607, 23.546], [3.223, 9.616, 19.666], [10.174, 7.722, 17.043], [8.576, 2.42, 19.833], [6.382, 9.605, 22.15], [8.906, 6.109, 21.961], [4.76, 6.067, 18.773], [0.211, 9.497, 13.574], [1.18, 9.618, 15.521], [9.854, 5.079, 13.841], [10.025, 3.598, 18.998], [5.278, 2.308, 15.272], [9.362, 8.298, 14.262], [7.711, 1.906, 18.014], [5.284, 9.206, 19.491], [1.055, 7.026, 13.164], [4.212, 0.488, 12.334], [4.098, 2.276, 17.007], [1.578, 8.184, 16.991], [7.457, 6.976, 15.554], [9.488, 6.848, 12.867], [1.158, 5.215, 14.984], [2.382, 7.883, 20.379], [7.908, 4.504, 17.248], [7.677, 6.552, 12.318], [6.784, 3.452, 15.87], [5.283, 7.906, 17.931], [9.652, 2.899, 13.527], [10.258, 0.902, 14.085], [1.758, 9.967, 12.575]]}, "structure_after_r2SCAN": {"cell_angstrom": [10.5, 10.5, 29.0], "elements": "Si Si O O Si O O Si O Si Si Si O O O O Si Si O O O O Si O O O O O Si O Si O O O O O Si O Si O Si O O O O O O O O O Si O Si Si Si Si O Si O O O O O Si Si O O O O O O Si O O O O O O Hf O O O O O Hf O O Hf O Hf O O Hf O O O Hf Hf O Hf Hf O O Hf O O O O Hf Hf O Hf Hf Hf O O O O Hf O O O O O O O Hf O Hf Hf O O Hf O O O O Hf Hf Hf O Hf O O O Sn O O O O O O O O O Sn Sn O Sn Sn O O O Sn Sn Sn O O", "tags": "100111101110010111010010101001011010100111000111111010001110000100111010112212212112222221111121121222211212222121211112221111112122212121211122111111111111111111111111", "positions_angstrom": [[5.758, 6.415, 15.069], [10.06, 7.42, 6.125], [2.42, 7.739, 7.264], [2.973, 6.115, 11.366], [8.252, 1.532, 11.034], [0.673, 3.515, 9.263], [6.565, 4.143, 10.457], [6.4, 3.985, 6.672], [4.916, 9.983, 10.054], [2.499, 0.742, 12.029], [5.077, 3.616, 10.79], [7.18, 6.887, 5.819], [9.618, 8.591, 7.177], [2.311, 2.096, 12.878], [2.889, 2.609, 8.188], [0.515, 9.473, 9.49], [10.37, 4.174, 10.48], [7.784, 3.948, 9.427], [6.654, 5.325, 5.729], [10.282, 3.131, 11.699], [2.307, 5.9, 5.468], [6.117, 7.909, 5.088], [6.18, 7.355, 12.349], [0.992, 3.598, 6.662], [5.447, 6.814, 10.997], [8.722, 7.001, 5.259], [0.506, 5.541, 11.122], [6.251, 1.048, 8.235], [8.091, 9.01, 7.542], [4.653, 6.7, 16.284], [3.432, 8.661, 8.114], [2.17, 0.829, 10.429], [9.654, 8.424, 11.437], [0.709, 1.144, 8.109], [4.672, 3.69, 12.344], [4.889, 4.062, 7.241], [1.671, 5.875, 12.187], [2.571, 5.163, 7.942], [4.986, 8.916, 5.713], [3.688, 8.523, 11.813], [1.56, 0.138, 9.079], [6.917, 0.67, 10.799], [0.806, 8.001, 5.221], [0.138, 6.085, 6.886], [6.625, 2.439, 6.09], [6.186, 9.003, 12.267], [4.111, 4.444, 9.794], [5.838, 4.823, 14.844], [8.364, 2.438, 9.671], [9.004, 4.874, 9.922], [3.912, 7.262, 10.834], [2.778, 10.134, 8.106], [9.556, 9.482, 10.208], [1.266, 2.675, 7.996], [3.678, 4.028, 8.308], [6.469, 0.862, 6.611], [5.272, 7.025, 13.659], [4.82, 9.667, 11.676], [4.892, 2.124, 10.186], [7.447, 4.266, 7.871], [7.717, 10.283, 6.554], [4.834, 8.659, 7.32], [3.55, 8.438, 5.027], [5.736, 0.841, 9.736], [1.484, 5.181, 6.716], [7.299, 7.582, 7.304], [9.442, 0.413, 11.021], [8.301, 9.34, 9.147], [7.932, 2.274, 12.435], [5.354, 0.035, 5.686], [3.532, 7.738, 9.392], [2.321, 7.546, 5.649], [2.893, 4.302, 15.614], [6.932, 4.384, 20.144], [3.076, 4.617, 23.822], [5.522, 8.111, 23.869], [8.124, 9.864, 18.437], [5.841, 6.359, 22.057], [6.958, 1.111, 22.337], [2.009, 6.8, 15.774], [3.12, 6.356, 21.861], [2.349, 3.597, 18.14], [9.614, 7.865, 19.908], [8.375, 9.859, 21.86], [6.959, 4.61, 22.343], [8.329, 8.112, 23.818], [3.075, 1.112, 23.812], [1.71, 8.108, 22.339], [5.517, 1.107, 23.862], [3.559, 3.22, 13.894], [4.234, 1.088, 18.254], [2.08, 4.725, 13.277], [6.135, 0.366, 18.495], [0.285, 3.225, 15.018], [8.323, 1.113, 23.814], [6.883, 1.089, 20.222], [7.859, 8.23, 17.03], [9.623, 6.359, 23.446], [1.574, 6.615, 18.203], [1.71, 4.61, 22.343], [4.375, 9.857, 23.441], [5.84, 2.861, 22.055], [0.595, 9.86, 22.059], [6.142, 5.328, 18.64], [9.7, 1.434, 19.927], [5.52, 4.606, 23.873], [1.165, 4.63, 20.251], [8.369, 2.864, 21.861], [4.372, 6.358, 23.449], [1.707, 1.111, 22.342], [3.12, 2.867, 21.862], [0.59, 6.586, 19.884], [6.961, 8.109, 22.343], [3.017, 5.524, 17.282], [0.591, 6.359, 22.052], [2.576, 1.622, 15.597], [8.253, 3.005, 15.294], [6.769, 7.226, 18.403], [0.853, 2.793, 19.426], [8.327, 4.617, 23.819], [3.123, 9.857, 21.856], [0.59, 2.86, 22.052], [1.89, 1.132, 20.135], [4.928, 4.065, 17.509], [0.782, 9.776, 18.511], [-0.017, 5.272, 16.608], [0.708, 1.279, 15.726], [2.989, 8.924, 17.63], [9.622, 9.859, 23.448], [9.416, 3.755, 16.886], [0.272, 8.107, 23.869], [0.266, 1.111, 23.87], [4.372, 2.86, 23.448], [6.074, 9.445, 16.96], [0.27, 4.607, 23.869], [0.146, 2.108, 17.433], [3.079, 8.11, 23.811], [9.621, 9.848, 19.716], [9.621, 2.86, 23.446], [2.744, 9.865, 19.566], [9.736, 7.921, 16.986], [8.063, 2.669, 19.739], [5.846, 9.858, 22.049], [8.369, 6.361, 21.86], [4.294, 6.299, 18.743], [-0.018, 9.665, 13.525], [0.836, 9.746, 15.473], [9.678, 5.145, 13.746], [9.54, 3.83, 18.934], [4.928, 2.357, 15.378], [9.198, 8.363, 14.108], [7.068, 2.128, 17.819], [4.82, 9.379, 19.418], [0.95, 6.999, 13.136], [4.105, 0.445, 12.354], [3.633, 2.492, 17.035], [1.156, 8.318, 16.922], [7.115, 7.125, 15.564], [9.391, 6.901, 12.756], [0.967, 5.289, 14.894], [1.843, 8.153, 20.284], [7.538, 4.699, 17.292], [7.551, 6.55, 12.366], [6.463, 3.4, 16.089], [4.814, 8.096, 17.837], [9.393, 3.019, 13.507], [9.981, 1.028, 14.06], [1.604, 10.03, 12.599]]}, "run_times": ["melt and quench of 2 cells with the learned potential PET-MAD, 64 runs (168 atoms): 2,210 to 6,397 s each on 4 vCPUs (AMD EPYC, Intel Xeon).", "r²SCAN relaxation, 126 runs (168 atoms): 108 to 1,826 s each on 16 vCPUs (AMD EPYC, Intel Xeon).", "HSE06 single point, 4 runs (168 atoms): 455 to 894 s each on 16 vCPUs (AMD EPYC, Intel Xeon)."]}